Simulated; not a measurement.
{"material": "amorphous Si₈₅B₁₅ oxynitride with 6% N", "family": "silicate glasses and oxynitrides", "design": {"base": "Si", "second": "B", "second_percent": 15, "third": null, "third_percent": 0, "fourth": null, "fourth_percent": 0, "nitrogen": 6}, "nominal_atomic_percent": {"B": 5.23, "N": 3.91, "O": 61.24, "Si": 29.63}, "method": "One cell of this glass, which learned potentials quenched from the melt and DFT then relaxed. One cell's values scatter about the glass's. Springs kept the hot anions from pairing. So fast a quench leaves more disorder than a real glass has, and the composition may really crystallise or unmix. VASP then calculated the cells in r²SCAN+rVV10 at one k-point, without spin. A cell counts as relaxed if no force is over 0.15 eV/Å. A learned potential proposes how the ions follow a strain or a field, and directions in which it slides are pinned. That can leave one cell's modulus a fifth too high. The moduli are Voigt's averages, an upper bound. Neighbours are counted within 1.32 times the cation's usual distance to its three nearest anions, and their means are over the cations. The mean bond length averages each kind of bond's median. The formation energy is from the elements' crystals and molecules, whose runs had their own cutoff and k-meshes, with no correction. The electrons' responses are plain r²SCAN's. The spectrum is of independent electrons on a finer mesh, with the empty bands raised by HSE06's shift. Tauc's line is fitted where α is 30,000 to 200,000 per cm, and no gap is given where it ends well below the cells' lowest transitions. The index is at 633 nm, from ε∞ in a finite field, with that spectrum's dispersion.", "check_against_measurements": {"summary": "Against measurements on dense films and bulk glasses of oxides and oxynitrides, this method's mean error, and its root-mean-square error in a change, were: density 1% low and 5% (45 cases); Young's modulus 18% low and 21% (29 cases); index 1% high and 3% (34 cases); dielectric constant κ 3% low and 37% (76 cases); Tauc gap 13% low and 23% (31 cases, and 1 with no value). Over amorphous materials of all sorts, they were 1% high and 2% for 50 bond lengths, and 1% high and 13% for 53 coordination numbers. No formation energy or thermal conductivity was compared.", "properties": {"density": {"bar": "met", "least_change_taken_as_resolved": "12%"}, "Young's modulus": {"bar": "missed, with an error in a change of 21% (23% among films), against a bar of 11% and 64% for predicting no change", "least_change_taken_as_resolved": "26%"}, "refractive index": {"bar": "missed, with an error in a change of 4.1% among films, against a bar of 3.5% and 19% for predicting no change", "least_change_taken_as_resolved": "7%"}, "dielectric constant κ": {"bar": "missed, with an error in a change of 37% (45% among films), against a bar of 15% and 90% for predicting no change", "least_change_taken_as_resolved": "57%"}, "Tauc gap": {"bar": "missed, with an error in a change of 23%, against a bar of 9% and 39% for predicting no change", "least_change_taken_as_resolved": "26%"}, "mean bond length": {"bar": "missed, with an error in a change of 2.7% among films, against a bar of 2% and 22% for predicting no change", "least_change_taken_as_resolved": "4%"}, "mean coordination number": {"bar": "missed, with an error in a change of 13% (15% among films), against a bar of 10% and 69% for predicting no change", "least_change_taken_as_resolved": "17%"}}}, "atoms_in_the_cell": {"B": 5, "N": 3, "O": 61, "Si": 29}, "density_g_per_cm3": 2.087, "youngs_modulus_gpa": 59.321, "mean_coordination": 3.853, "mean_bond_length_angstrom": 1.599, "formation_energy_ev_per_atom": -2.829, "bulk_modulus_gpa": 38.837, "shear_modulus_gpa": 23.816, "failures": [], "structure_from_the_learned_potential": {"cubic_cell_side_angstrom": 11.441, "positions_angstrom": {"B": [[8.303, 11.256, 1.306], [1.492, 3.977, 10.378], [6.373, 0.272, 2.61], [9.413, 5.81, 4.724], [5.813, 2.465, 3.621]], "N": [[9.046, 8.789, 11.06], [7.556, 10.988, 0.093], [5.774, 10.412, 2.161]], "O": [[10.694, 1.563, 8.493], [0.673, 9.095, 5.612], [9.538, 10.699, 1.523], [6.818, 4.142, 10.483], [9.246, 4.874, 10.766], [10.676, 5.706, 1.409], [3.844, 6.633, 2.493], [9.575, 5.773, 6.085], [1.523, 2.545, 7.597], [10.507, 6.217, 8.6], [4.655, 3.093, 0.379], [3.001, 0.992, 0.272], [7.298, 9.746, 9.187], [10.65, 11.009, 6.936], [8.313, 5.235, 4.149], [3.155, 4.575, 7.336], [2.481, 9.958, 10.688], [7.667, 0.554, 2.283], [5.163, 8.773, 4.643], [2.497, 4.794, 3.64], [7.175, 9.929, 6.635], [8.597, 4.136, 1.789], [6.209, 7.755, 2.584], [9.487, 11.054, 9.483], [6.25, 5.15, 2.318], [0.583, 10.733, 9.16], [0.095, 9.693, 0.148], [5.01, 9.227, 8.298], [10.432, 8.261, 2.049], [0.422, 3.301, 9.892], [7.454, 9.732, 3.993], [7.07, 2.979, 3.58], [1.191, 6.876, 2.579], [1.062, 6.984, 7.12], [4.903, 10.682, 11.033], [5.44, 2.201, 9.49], [4.09, 2.091, 7.21], [2.965, 8.699, 6.858], [4.778, 3.287, 3.948], [10.535, 8.607, 7.705], [5.83, 0.224, 7.907], [9.504, 9.231, 5.391], [3.501, 0.455, 9.192], [4.467, 4.644, 9.634], [0.813, 8.107, 9.588], [2.112, 3.538, 0.069], [5.401, 6.128, 4.507], [7.369, 7.617, 5.517], [6.4, 8.532, 0.132], [8.337, 4.83, 8.297], [10.722, 3.905, 7.462], [8.247, 6.634, 1.0], [2.869, 2.54, 2.392], [10.39, 6.43, 3.973], [5.594, 1.135, 3.329], [5.132, 7.129, 6.832], [2.432, 7.176, 4.799], [3.523, 6.916, 8.754], [1.927, 5.073, 9.667], [7.462, 6.688, 9.989], [2.58, 2.843, 5.221]], "Si": [[4.134, 8.011, 7.737], [11.021, 6.831, 2.526], [10.735, 9.501, 6.373], [4.7, 1.238, 8.435], [6.312, 10.138, 7.985], [6.105, 10.113, 0.481], [10.143, 9.315, 0.861], [9.211, 5.312, 0.87], [5.335, 3.524, 10.39], [3.164, 3.334, 3.786], [7.912, 9.152, 5.431], [7.752, 7.657, 11.272], [0.135, 2.875, 8.351], [1.779, 7.974, 6.035], [8.397, 10.192, 10.259], [9.76, 5.187, 7.575], [3.157, 2.527, 0.788], [0.049, 7.449, 8.314], [7.928, 5.128, 9.837], [6.07, 9.197, 3.317], [5.401, 6.385, 2.901], [2.84, 3.044, 6.813], [5.756, 7.409, 5.403], [10.718, 11.421, 8.509], [3.445, 11.254, 10.679], [2.493, 6.377, 3.382], [7.549, 4.399, 2.989], [3.274, 5.317, 8.798], [0.975, 9.596, 10.247]]}}, "structure_relaxed_by_dft": {"cubic_cell_side_angstrom": 11.449, "positions_angstrom": {"B": [[8.31, 11.268, 1.296], [1.489, 3.984, 10.392], [6.378, 0.278, 2.607], [9.412, 5.822, 4.726], [5.819, 2.469, 3.627]], "N": [[9.055, 8.792, 11.064], [7.561, 10.997, 0.085], [5.787, 10.42, 2.157]], "O": [[10.72, 1.556, 8.505], [0.67, 9.091, 5.616], [9.547, 10.708, 1.506], [6.819, 4.154, 10.495], [9.253, 4.878, 10.768], [10.678, 5.714, 1.414], [3.846, 6.64, 2.49], [9.577, 5.771, 6.086], [1.53, 2.571, 7.624], [10.51, 6.214, 8.605], [4.66, 3.097, 0.394], [3.013, 0.989, 0.279], [7.31, 9.753, 9.186], [10.647, 11.008, 6.941], [8.309, 5.256, 4.141], [3.157, 4.595, 7.345], [2.488, 9.963, 10.688], [7.669, 0.564, 2.269], [5.164, 8.77, 4.638], [2.511, 4.802, 3.648], [7.17, 9.931, 6.635], [8.6, 4.138, 1.787], [6.219, 7.759, 2.582], [9.505, 11.051, 9.493], [6.25, 5.151, 2.305], [0.589, 10.726, 9.155], [0.099, 9.696, 0.138], [5.018, 9.229, 8.305], [10.44, 8.271, 2.047], [0.408, 3.321, 9.905], [7.452, 9.736, 3.994], [7.074, 2.99, 3.585], [1.188, 6.876, 2.59], [1.066, 6.975, 7.122], [4.911, 10.689, 11.03], [5.448, 2.188, 9.52], [4.095, 2.111, 7.236], [2.963, 8.703, 6.871], [4.781, 3.289, 3.959], [10.546, 8.6, 7.704], [5.83, 0.224, 7.917], [9.503, 9.229, 5.395], [3.499, 0.461, 9.198], [4.462, 4.622, 9.641], [0.818, 8.104, 9.59], [2.117, 3.526, 0.066], [5.407, 6.126, 4.498], [7.37, 7.619, 5.521], [6.413, 8.545, 0.126], [8.334, 4.838, 8.299], [10.715, 3.901, 7.473], [8.249, 6.633, 0.999], [2.869, 2.549, 2.4], [10.387, 6.453, 3.978], [5.593, 1.141, 3.323], [5.123, 7.133, 6.826], [2.442, 7.183, 4.804], [3.536, 6.921, 8.771], [1.927, 5.082, 9.682], [7.47, 6.696, 9.993], [2.587, 2.855, 5.238]], "Si": [[4.138, 8.014, 7.747], [11.025, 6.841, 2.531], [10.738, 9.501, 6.373], [4.706, 1.243, 8.449], [6.318, 10.144, 7.991], [6.112, 10.125, 0.476], [10.154, 9.321, 0.854], [9.217, 5.313, 0.868], [5.342, 3.521, 10.412], [3.169, 3.339, 3.798], [7.911, 9.156, 5.431], [7.763, 7.663, 11.279], [0.132, 2.882, 8.366], [1.781, 7.974, 6.041], [8.405, 10.196, 10.264], [9.758, 5.189, 7.577], [3.162, 2.527, 0.798], [0.05, 7.443, 8.319], [7.932, 5.133, 9.842], [6.069, 9.205, 3.311], [5.405, 6.389, 2.891], [2.845, 3.062, 6.829], [5.756, 7.406, 5.399], [10.729, 11.422, 8.514], [3.449, 11.261, 10.686], [2.498, 6.385, 3.386], [7.552, 4.406, 2.988], [3.276, 5.323, 8.816], [0.982, 9.594, 10.247]]}}, "run_times": ["melt and quench on the learned potential PET-MAD-S 1.6 (with VASP's single points, to correct its pressure), 6 runs (98 to 103 atoms): 6,037 to 6,638 s each on 4 vCPUs (AMD EPYC).", "r²SCAN+rVV10 relaxation in VASP, 6 runs (98 to 103 atoms): 210 to 751 s each on 16 vCPUs (AMD EPYC, Intel Xeon).", "r²SCAN response to a field in VASP, 4 runs (98 to 103 atoms): 755 to 2,347 s each on 16 vCPUs (AMD EPYC, Intel Xeon).", "r²SCAN response to a field in VASP (again, by damped steps, as the Born charges had missed their sum rule), 3 runs (98 to 103 atoms): 2,187 to 3,184 s each on 16 vCPUs (AMD EPYC).", "r²SCAN+rVV10 force constants in VASP, 4 runs (98 to 103 atoms): 532 to 809 s each on 16 vCPUs (AMD EPYC).", "r²SCAN+rVV10 elastic constants in VASP, 6 runs (98 to 103 atoms): 805 to 1,192 s each on 16 vCPUs (AMD EPYC, Intel Xeon).", "HSE06 levels in VASP, 4 runs (98 to 103 atoms): 121 to 398 s each on 16 vCPUs (AMD EPYC, Intel Xeon).", "r²SCAN optical spectrum in VASP, 4 runs (98 to 103 atoms): 625 to 789 s each on 16 vCPUs (AMD EPYC)."]}